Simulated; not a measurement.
{"formula": "Zr2Au3Al2", "space_group": "C2/m", "property": "relaxed structure and formation energy", "method": {"name": "r²SCAN", "program": "our DFT code", "known_error": "On alloys and other crystals with few anions or none in our tests, it missed measured formation enthalpies by 0.05 eV per atom and volumes by 1.5% on average. Its competing phases and elements may have used any of our builds. Put on one zero, their energies agreed within 0.13 meV per atom in nine of ten, but about one magnetic run in fifty ended in another state."}, "notes": ["A learned potential took the relaxation's first steps, and DFT finished it. No distortion of lower symmetry was looked for, except any that an order of spins or orbitals brings, so the crystal may be unstable against one.", "The values with spin–orbit coupling rest on a further run, with no atom moved. All the others leave it out. In our tests on six compounds, our DFT code and VASP differed by 0.01 eV per atom on average in the coupling's effect on the formation energy.", "The hull is built from a list of measured and predicted phases of these elements, in the same method. Most of those were relaxed by a learned potential and then loosely by DFT, which in a few left the potential's cell as it was.", "In our tests the cohesive energies of 22 transition metals missed by 0.4 eV per atom on average, and a compound carries its elements' errors in proportion.", "The states at the Fermi level are averaged over about 0.1 eV.", "A label such as Au1 counts that element's sites, in the structure's order.", "The formation energy is relative to ω-Zr (lower in r²SCAN than its usual form), fcc Au and fcc Al.", "Our list of phases has no other structure of this formula, so none was compared."], "values": {"formation_energy_eV_per_atom": -0.579, "energy_above_hull_meV_per_atom": 69, "cohesive_energy_eV_per_atom": 4.7, "band_gap_eV": 0.0, "states_at_fermi_level_per_eV_per_atom": 0.37, "unenhanced_sommerfeld_coefficient_mJ_per_K2_per_mol_of_atoms": 0.86, "density_g_per_cm3": 10.81, "volume_Å3_per_atom": 18.16, "magnetic_order": "none", "formation_energy_with_spin_orbit_eV_per_atom": -0.611, "band_gap_with_spin_orbit_eV": 0.0, "states_at_fermi_level_with_spin_orbit_per_eV_per_atom": 0.37, "dimensions_of_bonding": 3, "is_polar": false, "nearest_neighbours_Å": {"Au–Al": 2.54, "Zr–Al": 2.88}, "neighbours": {"Zr": "4 Al (2 at 2.88, 1 at 2.94 and 1 at 2.95 Å), 8 Au at 3.04 to 3.35 Å and 2 Zr at 3.42 Å", "Au1": "4 Al at 2.54 Å, 2 Au at 2.81 Å and 6 Zr (4 at 3.19 and 2 at 3.21 Å)", "Au2": "3 Al (1 at 2.57 and 2 at 2.65 Å), 4 Au (1 at 2.81, 1 at 2.83 and 2 at 3.12 Å) and 5 Zr (2 at 3.04, 2 at 3.21 and 1 at 3.35 Å)", "Al": "5 Au (2 at 2.54, 1 at 2.57 and 2 at 2.65 Å) and 4 Zr (2 at 2.88, 1 at 2.94 and 1 at 2.95 Å)"}, "shortest_distances_of_other_pairs_Å": {"Al–Al": 3.15}, "lowest_mixture_of_other_formulas": [{"formula": "ZrAuAl", "space_group": "Pnma", "share_of_atoms": 0.584, "formation_energy_eV_per_atom": -0.689, "structure_is_from": "Alexandria"}, {"formula": "Zr6Au16Al7", "space_group": "Fm-3m", "share_of_atoms": 0.377, "formation_energy_eV_per_atom": -0.586, "structure_is_by_analogy": true}, {"formula": "ZrAu2", "space_group": "I4/mmm", "share_of_atoms": 0.039, "formation_energy_eV_per_atom": -0.637, "structure_is_from": "the Materials Project"}], "energy_above_that_mixture_meV_per_atom": 69}, "structure": {"cell": {"a": 10.065, "b": 3.994, "c": 6.953, "beta": 114.57}, "sites": [["Zr", "4i", 0.3509, 0, 0.2094], ["Au", "2a", 0, 0, 0], ["Au", "4i", 0.1203, 0, 0.445], ["Al", "4i", 0.3553, 0, 0.7898]], "relaxed_in": "r²SCAN", "before_relaxation": {"source": "a calculated one from the Alexandria database", "space_group": "C2/m", "cell": {"a": 10.105, "b": 4.016, "c": 7.014, "beta": 114.37}, "sites": [["Zr", "4i", 0.3507, 0, 0.2076], ["Au", "2a", 0, 0, 0], ["Au", "4i", 0.1203, 0, 0.445], ["Al", "4i", 0.3543, 0, 0.7905]]}}, "notes_on_the_results": {"notes": ["No lower state came from starting with parallel or opposed spins."]}, "run_times": {"relaxation_and_ground_state": ["The learned potential PET-MAD, first guess at the structure, which DFT may not use (7 atoms): 12 s on 4 vCPUs (AMD EPYC).", "Our DFT code, r²SCAN single point, 7 runs (7 atoms): from 10 s (72 k-points, spin-polarised) to 28 s (288 k-points, spin-polarised, light settings) on 4 vCPUs (AMD EPYC), summing to 1.9 min.", "Our DFT code, r²SCAN single point, 5 runs: from 8 s (7 atoms, 756 k-points) to 17 s (14 atoms, 144 k-points, spin-polarised, light settings) on 16 vCPUs (AMD EPYC), summing to 64 s.", "Our DFT code, r²SCAN relaxation (7 atoms, 300 k-points, 6 steps): 12 s on 16 vCPUs (AMD EPYC).", "Our DFT code, r²SCAN single point with band energies (7 atoms, 400 k-points, bands at 482 k-points): 18 s on 16 vCPUs (AMD EPYC).", "Our DFT code, r²SCAN single point with density of states (7 atoms, 240 k-points, 1,920-point k-mesh for the density of states): 10 s on 16 vCPUs (AMD EPYC).", "Our DFT code, r²SCAN+SOC single point with density of states (7 atoms, 240 k-points, 1,920-point k-mesh for the density of states): 34 s on 16 vCPUs (AMD EPYC).", "Together these used 45 vCPU-minutes."]}}